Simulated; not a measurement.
{"formula": "Ti3WC4", "space_group": "I4/mmm", "property": "Bader charges", "method": {"name": "r²SCAN, with Bader's analysis of the density", "program": "our DFT code", "known_error": "In our tests on over 100 crystals, our DFT code's and VASP's mean charges of an element differed by 0.01 e in the median, and by about 0.3 e at most, in perchlorates, where our DFT code's match a calculation with all the electrons."}, "notes": ["A Bader charge is not an oxidation state: in a salt it's usually smaller, and in an alloy it also counts how the atoms share the space.", "Our own script averages the atoms' charges, and gives any maximum of the density on a bond between two like atoms of a non-metal or metalloid to those atoms.", "Electrons between the atoms, as in an electride, count as an atom's unless the density has a maximum there.", "The values leave out spin–orbit coupling."], "values": {"mean_charges_e": {"Ti": 1.78, "W": 1.8, "C": -1.78}, "mean_basin_volumes_Å3": {"Ti": 7.7, "W": 11.2, "C": 11.6}}, "structure": {"cell": {"a": 4.32, "c": 8.66}, "sites": [["Ti", "2a", 0, 0, 0], ["Ti", "4d", 0, 0.5, 0.25], ["W", "2b", 0, 0, 0.5], ["C", "4c", 0, 0.5, 0], ["C", "4e", 0, 0, 0.2488]], "relaxed_in": "r²SCAN", "starting_structure": "a calculated one from the Alexandria database"}, "ground_state": {"method": "r²SCAN", "program": "our DFT code", "energy_above_hull_meV_per_atom": 15, "magnetic_order": "none"}, "run_times": {"this_property": ["Our DFT code, r²SCAN single point with Bader charges (8 atoms, 1,024 k-points): 17 s on 4 vCPUs (AMD EPYC)."]}}